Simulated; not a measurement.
{"formula": "BaLaAlS4", "space_group": "P2_1/m", "property": "electronic permittivity and Born charges", "method": {"name": "HSE06 perturbation theory, with the ions held, on the structure from r²SCAN+rVV10", "program": "dft", "known_error": "In our tests of HSE06 on 19 crystals without moments, the electronic permittivity was typically 2% from the measured one, and at worst 35% too low."}, "notes": ["The indices and the reflectance, at normal incidence, hold well below the gap and above the vibrations, and the polarisability is by Clausius and Mossotti's relation. A single permittivity is a mean over directions, and the single index and the reflectance follow from the mean electronic permittivity. The principal indices are listed lowest first, and the birefringence is their spread.", "Tensors have x along a and y in the plane of a and b, and a Born tensor is that of the atom at its site's listed position, with a row for each direction of the field. An element's sites are numbered in the structure's order.", "The remaining notes are on the crystal's structure and ground state.", "The gap in r²SCAN+rVV10 is typically 20 to 30% too narrow, by our tests."], "caution": "Some of these results are doubtful; see the notes after them.", "structure": {"cell": {"a": 6.647, "b": 6.658, "c": 8.527, "beta": 108.08}, "sites": [["Ba", "2e", 0.2322, 0.25, 0.4328], ["La", "2e", 0.2743, 0.25, 0.9473], ["Al", "2e", 0.7232, 0.25, 0.8118], ["S", "2e", 0.9183, 0.25, 0.6417], ["S", "2e", 0.918, 0.25, 0.0764], ["S", "4f", 0.5046, 0.0058, 0.2352]], "relaxed_in": "r²SCAN+rVV10", "starting_structure": "a calculated one from the Alexandria database"}, "values": {"electronic_permittivity": 4.92, "refractive_index": 2.22, "principal_refractive_indices": [2.181, 2.222, 2.251], "birefringence": 0.07, "reflectance_below_the_gap": 0.143, "electronic_polarisability_Å3_per_formula_unit": 24.3, "electronic_permittivity_tensor": [[5.04, 0, -0.09], [0, 4.94, 0], [-0.09, 0, 4.79]], "born_charges_e": [{"site": "Ba", "mean": 2.92, "tensor": [[2.52, 0, -0.09], [0, 2.55, 0], [-0.24, 0, 3.68]]}, {"site": "La", "mean": 3.77, "tensor": [[4.36, 0, -0.27], [0, 3.71, 0], [0.03, 0, 3.24]]}, {"site": "Al", "mean": 2.18, "tensor": [[2.58, 0, 0.11], [0, 2.07, 0], [-0.17, 0, 1.87]]}, {"site": "S1", "mean": -2.23, "tensor": [[-2.64, 0, 0.22], [0, -1.68, 0], [0.4, 0, -2.37]]}, {"site": "S2", "mean": -2.26, "tensor": [[-2.49, 0, -0.25], [0, -2.0, 0], [-0.28, 0, -2.28]]}, {"site": "S3", "mean": -2.19, "tensor": [[-2.17, 0.22, 0.14], [0.31, -2.32, 0.21], [0.13, 0.14, -2.07]]}]}, "ground_state": {"method": "r²SCAN+rVV10", "program": "dft", "energy_above_hull_meV_per_atom": 1, "magnetic_order": "none"}, "notes_on_the_results": {"notes": ["The structure's stability wasn't tested in HSE06. In r²SCAN+rVV10 a vibration at Γ is imaginary, at 53i cm⁻¹."]}, "run_times": {"this_property": ["HSE06 single point (14 atoms, 18 k-points): 15 s on 16 vCPUs (AMD EPYC).", "HSE06 DFPT permittivity and Born charges with their ground state (14 atoms, 18 k-points, further k-points of its own for the field's response): 2.1 min on 32 vCPUs (AMD EPYC).", "Together these used 71 vCPU-minutes."]}}